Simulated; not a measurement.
{"formula": "MgPdAs", "space_group": "P4/nmm", "property": "relaxed structure and formation energy", "method": {"name": "r²SCAN", "program": "dft", "known_error": "On compounds other than oxides and halides in our tests, it missed measured formation enthalpies by 0.06 eV per atom and volumes by 1.6% on average. Its competing phases and elements may have used any of our builds. Put on one zero, their energies agreed within 0.13 meV per atom in nine of ten, but about one magnetic run in fifty ended in another state."}, "notes": ["A learned potential took the relaxation's first steps, and DFT finished it. No distortion of lower symmetry was looked for, except any that an order of spins or orbitals brings, so the crystal may be unstable against one.", "The hull is built from a list of measured and predicted phases of these elements, in the same method. Most of those were relaxed by a learned potential and then loosely by DFT, which in a few left the potential's cell as it was.", "In our tests the cohesive energies of 22 transition metals missed by 0.4 eV per atom on average, and a compound carries its elements' errors in proportion.", "The states at the Fermi level are averaged over about 0.1 eV.", "The formation energy is relative to hcp Mg, fcc Pd (ferromagnetic in r²SCAN, unlike the real metal; the moments lower that metal by about 10 meV per Pd atom) and black As (not its usual form)."], "caution": "Some of these results are doubtful; see the notes after them.", "structure": {"origin_choice": 2, "cell": {"a": 4.153, "c": 6.153}, "sites": [["Mg", "2c", 0.25, 0.25, 0.306], ["Pd", "2a", 0.75, 0.25, 0], ["As", "2c", 0.25, 0.25, 0.7385]], "relaxed_in": "r²SCAN", "before_relaxation": {"source": "a calculated one from the Alexandria database", "space_group": "P4/nmm", "origin_choice": 2, "cell": {"a": 4.205, "c": 6.179}, "sites": [["Mg", "2c", 0.25, 0.25, 0.3045], ["Pd", "2a", 0.75, 0.25, 0], ["As", "2c", 0.25, 0.25, 0.7395]]}}, "values": {"formation_energy_eV_per_atom": -0.58, "energy_above_hull_meV_per_atom": 56, "cohesive_energy_eV_per_atom": 3.47, "band_gap_eV": 0.0, "states_at_fermi_level_per_eV_per_atom": 0.46, "unenhanced_sommerfeld_coefficient_mJ_per_K2_per_mol_of_atoms": 1.09, "density_g_per_cm3": 6.44, "volume_Å3_per_atom": 17.69, "magnetic_order": "none", "dimensions_of_bonding": 3, "is_polar": false, "nearest_neighbours_Å": {"Pd–As": 2.63, "Mg–As": 2.66}, "neighbours": {"Mg": "5 As (1 at 2.66 and 4 at 2.95 Å) and 4 Pd at 2.80 Å [1 more As at 3.49 Å]", "Pd": "4 As at 2.63 Å, 4 Mg at 2.80 Å and 4 Pd at 2.94 Å [PdAs₄ tetrahedron, angles 104 to 112°]", "As": "4 Pd at 2.63 Å and 5 Mg (1 at 2.66 and 4 at 2.95 Å)"}, "shortest_distances_of_other_pairs_Å": {"Mg–Mg": 3.78}, "lowest_mixture_of_other_formulas": [{"formula": "Mg2Pd5As", "space_group": "Pbam", "share_of_atoms": 0.43, "formation_energy_eV_per_atom": -0.615, "structure_is_from": "Alexandria"}, {"formula": "Mg3As2", "space_group": "Ia-3", "share_of_atoms": 0.376, "formation_energy_eV_per_atom": -0.794, "structure_is_from": "the Materials Project"}, {"formula": "PdAs2", "space_group": "Pa-3", "share_of_atoms": 0.194, "formation_energy_eV_per_atom": -0.345, "structure_is_from": "the Materials Project"}], "energy_above_that_mixture_meV_per_atom": 50}, "notes_on_the_results": {"notes": ["Through its 5 As, Mg shares edges with 8 Mg and 4 Pd, and corners with 4 Mg (Mg–As–Mg 169°) and 12 Pd. Through its 4 As, Pd shares edges with 4 Mg and 4 Pd, and corners with 12 Mg and 4 Pd (Pd–As–Pd 104°).", "The crystal lies 56 meV per atom above another structure of this formula, one from our own calculations in space group I4/mmm. That structure has a formation energy of −0.636 eV per atom and 17.6 Å³ per atom, and is listed with 6 atoms in its primitive cell. On its own mesh of k-points, that structure's gap is zero in r²SCAN.", "No lower state came from starting with parallel or opposed spins."]}, "run_times": {"relaxation_and_ground_state": ["The learned potential PET-MAD, first guess at the structure, which DFT may not use (6 atoms): 16 s on 4 vCPUs (AMD EPYC).", "r²SCAN single point, 12 runs: from 6 s (6 atoms, 294 k-points, light settings) to 16 s (12 atoms, 147 k-points, spin-polarised, light settings) on 4 vCPUs (AMD EPYC), summing to 2.1 min.", "r²SCAN single point (12 atoms, 150 k-points, spin-polarised, light settings): 8 s on 16 vCPUs (AMD EPYC).", "r²SCAN relaxation (6 atoms, 384 k-points, 5 steps): 14 s on 4 vCPUs (AMD EPYC).", "r²SCAN single point with band energies (6 atoms, 392 k-points, bands at 207 k-points): 12 s on 4 vCPUs (AMD EPYC).", "Together these used 13 vCPU-minutes."]}}